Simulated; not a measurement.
{"formula": "Ba2TeSe", "space_group": "R-3m", "property": "lattice thermal conductivity", "of": {"temperature_K": 300}, "method": {"name": "the phonons' Boltzmann equation with three-phonon, four-phonon and isotope scattering, and wave-like tunnelling between branches, on forces from r²SCAN+rVV10", "program": "The DFT code, phono3py 4.13 and FourPhonon 1.3, with our own scripts for the force constants", "known_error": "In our test of r²SCAN near 300 K on 44 crystals that are bonded in three dimensions, it lay typically 13% above single crystals' measured values and 50% above polycrystals', and one in ten was off by a factor of 2."}, "notes": ["Te and Se are ordered here on sites with like surroundings, over which a real sample may mix them at random. The conductivity is the ordered model's. Scattering by disorder is left out, so the disordered alloy's may be several times lower, above all where it mixes unlike masses.", "The conductivity is a mean over directions, for the perfect lattice as it is at 0 K, whether or not that survives to this temperature.", "The force constants were fitted to the forces in 108 randomly displaced supercells, with Born charges found by perturbation theory with r²SCAN.", "The strongest bonds set the cubic forces' share, which says little of a loosely held atom.", "The carriers' medians are weighted by the heat that each mode carries, and that of the free path needn't be the product of the other two. These medians follow whichever modes still carry the heat, so more scattering can raise them.", "Branches are counted from the lowest at each wavevector.", "The phonons' mesh has 3,249 wavevectors, and a listed mode's share of the heat is that of all its equivalent wavevectors together. The modes nearest Γ also stand for the longer waves that the mesh misses, so their shares, and those of the lowest frequencies, depend on the mesh. The four-phonon rates are sampled at random, so the lifetime and share of a mode that is scattered mostly that way can be far off.", "Tunnelling between branches is in the conductivity, and is left out of the shares of the heat and of the medians.", "The grains' walls are taken to scatter every phonon. The values by axis within one grain include tunnelling.", "Wavevectors q are in the reciprocal axes of the conventional cell.", "The values leave out spin–orbit coupling.", "The remaining notes are on the crystal's structure and ground state.", "The gap in r²SCAN+rVV10 is typically 20 to 30% too narrow, by our tests.", "With spin–orbit coupling a gap in r²SCAN+rVV10 is usually too narrow, so it needn't be nearer the real one than the gap without."], "structure": {"cell": {"a": 4.81, "c": 23.646}, "sites": [["Ba", "6c", 0, 0, 0.2451], ["Te", "3a", 0, 0, 0], ["Se", "3b", 0, 0, 0.5]], "relaxed_in": "r²SCAN+rVV10", "starting_structure": "a calculated one from the Alexandria database"}, "values": {"conductivity_W_per_m_K": 5.7, "conductivity_by_axis_W_per_m_K": {"a": 5.4, "b": 5.4, "c": 6.2}, "isotopically_pure_conductivity_W_per_m_K": 5.8, "conductivity_in_100_nm_grains_W_per_m_K": 4.1, "conductivity_by_axis_within_one_100_nm_grain_W_per_m_K": {"a": 4.0, "b": 4.0, "c": 4.3}, "frequency_below_which_heat_is_carried_in_100_nm_grains_cm-1": {"50%": 57, "90%": 93}, "percent_of_heat_by_the_lowest_three_branches_in_100_nm_grains": 61, "lattice_thermal_diffusivity_mm2_per_s": 5.5, "isochoric_heat_capacity_MJ_per_m3_K": 1.03, "heat_carriers": {"median_free_path_nm": 30, "median_speed_km_per_s": 1.6, "median_lifetime_ps": 16, "percent_of_heat_capacity_that_carries_half_the_heat": 7.3}, "frequency_below_which_heat_is_carried_cm-1": {"50%": 51, "90%": 88}, "percent_of_heat_by_frequency_cm-1": {"0 to 20": 12, "20 to 40": 22, "40 to 60": 29, "60 to 80": 20, "80 to 100": 13, "100 to 120": 3, "over 120": 3}, "percent_of_heat_by_branch": {"1": 28, "2": 22, "3": 17, "4": 7, "5": 14, "6": 4, "7 to 12": 7}, "modes_that_carry_the_most_heat": [{"branch": 1, "at": "q = (1/19, 1/19, 0)", "equivalent_wavevectors": 6, "frequency_cm-1": 12, "speed_km_per_s": 1.6, "lifetime_ps": 370, "percent_of_heat": 1.2}, {"branch": 3, "at": "q = (0, 0, 1/3)", "equivalent_wavevectors": 2, "frequency_cm-1": 15, "speed_km_per_s": 3.3, "lifetime_ps": 170, "percent_of_heat": 1.1}, {"branch": 1, "at": "q = (1/19, 1/19, 2/3)", "equivalent_wavevectors": 12, "frequency_cm-1": 19, "speed_km_per_s": 1.6, "lifetime_ps": 200, "percent_of_heat": 1.0}, {"branch": 1, "at": "q = (0, 1/19, 1/3)", "equivalent_wavevectors": 6, "frequency_cm-1": 11, "speed_km_per_s": 1.8, "lifetime_ps": 210, "percent_of_heat": 1.0}, {"branch": 2, "at": "q = (1/19, 0, 1/3)", "equivalent_wavevectors": 6, "frequency_cm-1": 11, "speed_km_per_s": 2.0, "lifetime_ps": 160, "percent_of_heat": 0.9}, {"branch": 3, "at": "q = (1/19, 0, 0)", "equivalent_wavevectors": 6, "frequency_cm-1": 15, "speed_km_per_s": 3.8, "lifetime_ps": 40, "percent_of_heat": 0.9}, {"branch": 1, "at": "q = (1/19, 0, 1/3)", "equivalent_wavevectors": 6, "frequency_cm-1": 11, "speed_km_per_s": 1.8, "lifetime_ps": 150, "percent_of_heat": 0.7}, {"branch": 3, "at": "q = (0, 1/19, 1/3)", "equivalent_wavevectors": 6, "frequency_cm-1": 22, "speed_km_per_s": 3.4, "lifetime_ps": 39, "percent_of_heat": 0.7}], "heat_capacity_weighted_anharmonic_linewidth_percent_of_frequency": 0.97, "cubic_forces_at_classical_thermal_displacements_percent_of_harmonic": 20, "four_phonon_percent_of_heat_carrying_phonons_scattering": 16, "tunnelling_percent_of_conductivity": 1}, "ground_state": {"method": "r²SCAN+rVV10", "program": "dft", "energy_above_hull_meV_per_atom": 12, "magnetic_order": "none"}, "notes_on_the_results": {"notes": ["The conductivity would be 28% higher without four-phonon scattering, and 6% lower in the relaxation-time approximation.", "Our own correction for the longest sound waves, which phono3py's mesh samples poorly, gives 3% of the conductivity.", "By the fitted force constants, the lowest optical mode at Γ is 74 cm⁻¹, moving the atoms mostly perpendicular to c, with 100% of its kinetic energy on Ba; and the lowest mode of the waves that double the cell, at q = (0, 0, 3/2), is 45 cm⁻¹, moving the atoms mostly perpendicular to c, with 58% of its kinetic energy on Ba and 42% on Te. A mode can be low because its atoms are heavy, so these shares needn't show which atom is held most loosely.", "A separate calculation of its harmonic spectrum, by frozen waves, found no imaginary mode at its own wavevectors."]}, "run_times": {"this_property": ["Drawing of randomly displaced supercells: 1 s on 4 vCPUs (AMD EPYC).", "r²SCAN+rVV10 single point, 50 runs: from 12 s (16 atoms, 2×2×2 k-mesh) to 29 s (32 atoms, 4 k-points) on 4 vCPUs (AMD EPYC), summing to 17 min.", "r²SCAN+rVV10 single point, 62 runs: from 8 s (24 atoms, 2×2×2 k-mesh) to 21 s (32 atoms, 18 k-points) on 16 vCPUs, summing to 12 min.", "r²SCAN DFPT permittivity and Born charges with their ground state (4 atoms, 108 k-points, further k-points of its own for the field's response): 23 s on 4 vCPUs (AMD EPYC).", "phono3py and FourPhonon, phonon Boltzmann transport with three-phonon scattering and randomly sampled four-phonon processes, after a fit of force constants to given forces (4 atoms, 3,249 three-phonon q-points): 3.5 min on 16 vCPUs (AMD EPYC).", "Together these used 5.2 vCPU-hours."]}}